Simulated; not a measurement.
{"material": "amorphous Zr₀.₆Ge₀.₄O₂ on 4H-SiC", "family": "amorphous insulators on GaN and silicon carbide", "design": {"channel": "4H-SiC", "host": "Zr", "guest": "Ge", "share": 0.4, "nitrogen": 0}, "what": "one cell of amorphous Zr₀.₆Ge₀.₄O₂", "formula": "Zr21Ge14O70", "method": "Quenched from the melt with the learned potential PET-MAD, which also gave the vibrations, and relaxed with its cell in r²SCAN (our DFT code). The gap with vibrations is from one snapshot, so its difference from the gap at rest is noisy. A gap is at Γ. It passes over one filled level for every 20 anions, and up to as many empty ones that are spread over fewer than ten atoms. The optical permittivity is from r²SCAN in VASP.", "check_against_measurements": {"summary": "Barriers for holes were compared with 18 photoemission values from three groups, mostly of simple oxides on GaN. A change of insulator within one group's values was 0.63 eV off, against 1.03 eV for predicting no change, but among the metal oxides alone it was hardly better than predicting no change. Barriers for electrons failed the same check (1.6 eV off, no better than no change), and oxynitrides, the interface's own dipole and the other properties are unchecked.", "properties": {"barrier for holes": {"bar": "missed, with an error in a change of 0.63 eV, where 0.5 was allowed and predicting no change gives 1.03", "least_change_taken_as_resolved": "0.65 eV"}}, "failed": {"barrier for electrons": "an error in a change of 1.63 eV, against a bar of 0.50 and 1.60 for predicting no change"}}, "known_limit": "Against 12 measured cases on GaN and SiC, ten of this method's conduction edges were within about 0.8 eV, as often high as low. MgO's was about 3 eV too low, and that of an oxide of Al and Ti 1.5 eV too high. So a change in the barrier for electrons between insulators was no better than predicting none.", "caveats": ["By our own rule, a cell is partly crystallised if its cations' strongest Bragg peak is over half a perfect crystal's. Glassy ones have 0.15 to 0.4 of it, and some lie between.", "The hybrid's gaps of these glasses can miss those of real films by about 2 eV either way. Silica's is 9.9 eV against a measured 8.9 (Afanas'ev and Stesmans, 2000), and MgO's barriers on GaN are 2.3 eV for holes and 0.1 for electrons, against a measured 1.2 and 2.8 (Supardan and colleagues, 2019)."], "quench_ps": 14.7, "partly_crystallised": false, "density_g_cm3": 4.42, "optical_permittivity_zz": 3.598, "gap_ev": {"r2scan": 4.25, "hse06": 5.377, "dielectric_dependent_pbe0": 6.418, "dielectric_dependent_pbe0_with_vibrations": 6.104}, "cations": {"Ge": {"anions_around": 4.071, "median_bond_angstrom": 1.763}, "Zr": {"anions_around": 6.19, "median_bond_angstrom": 2.123}}, "largest_force_left_ev_angstrom": 0.052, "structure_from_learned_potential": {"lattice_angstrom": [[11.571, 0.0, 0.0], [0.0, 11.571, 0.0], [0.0, 0.0, 11.571]], "sites_fractional": [["O", 0.9535, 0.4107, 0.9895], ["Ge", 0.4664, 0.5654, 0.2886], ["Zr", 0.4541, 0.9168, 0.6479], ["O", 0.1668, 0.5936, 0.5438], ["Ge", 0.074, 0.7132, 0.857], ["Ge", 0.4678, 0.0205, 0.185], ["O", 0.8137, 0.0874, 0.7375], ["O", 0.935, 0.5054, 0.4428], ["O", 0.5803, 0.8272, 0.3387], ["O", 0.2522, 0.2338, 0.282], ["O", 0.6248, 0.4158, 0.6599], ["O", 0.2594, 0.0928, 0.4384], ["O", 0.7902, 0.1979, 0.2943], ["Zr", 0.9321, 0.3273, 0.3531], ["O", 0.5089, 0.3961, 0.8745], ["Zr", 0.9651, 0.1865, 0.6527], ["Ge", 0.4974, 0.6186, 0.5476], ["Zr", 0.994, 0.884, 0.0287], ["Ge", 0.8246, 0.7998, 0.2382], ["Ge", 0.0773, 0.3692, 0.0737], ["O", 0.3315, 0.9909, 0.2374], ["O", 0.3742, 0.4594, 0.2439], ["O", 0.9951, 0.2471, 0.8274], ["O", 0.8582, 0.9374, 0.3023], ["O", 0.2572, 0.8406, 0.5593], ["Ge", 0.4646, 0.6627, 0.805], ["Zr", 0.2432, 0.2632, 0.4738], ["O", 0.4461, 0.1428, 0.1011], ["O", 0.5123, 0.8963, 0.0988], ["Zr", 0.792, 0.3779, 0.0853], ["O", 0.8399, 0.9829, 0.0587], ["O", 0.3581, 0.292, 0.5872], ["O", 0.8676, 0.2054, 0.0667], ["O", 0.6449, 0.6177, 0.5077], ["O", 0.0702, 0.5653, 0.8412], ["Zr", 0.944, 0.9129, 0.471], ["O", 0.0216, 0.3716, 0.2104], ["Zr", 0.7558, 0.5399, 0.3843], ["Zr", 0.6672, 0.4435, 0.8288], ["O", 0.0978, 0.9575, 0.4008], ["O", 0.7862, 0.9607, 0.5338], ["O", 0.0196, 0.163, 0.2988], ["O", 0.7497, 0.3798, 0.4558], ["Zr", 0.1834, 0.0073, 0.5641], ["Zr", 0.3941, 0.2945, 0.2103], ["O", 0.1284, 0.7884, 0.9745], ["O", 0.6109, 0.6243, 0.8198], ["O", 0.991, 0.0391, 0.9172], ["O", 0.8044, 0.7311, 0.3772], ["Zr", 0.3218, 0.2089, 0.7417], ["O", 0.6931, 0.8321, 0.9086], ["O", 0.424, 0.5896, 0.6759], ["O", 0.4513, 0.157, 0.8447], ["O", 0.0429, 0.4122, 0.6546], ["O", 0.5185, 0.2593, 0.3285], ["Zr", 0.5692, 0.9332, 0.9118], ["O", 0.6025, 0.0517, 0.2524], ["Ge", 0.6407, 0.2009, 0.263], ["Zr", 0.8148, 0.1141, 0.9261], ["O", 0.3726, 0.6142, 0.9089], ["O", 0.0601, 0.9953, 0.1511], ["O", 0.6645, 0.1839, 0.5757], ["Zr", 0.6657, 0.8169, 0.4923], ["O", 0.7149, 0.2815, 0.9081], ["O", 0.5011, 0.7719, 0.5605], ["O", 0.5952, 0.9908, 0.7444], ["O", 0.1139, 0.3754, 0.434], ["O", 0.0127, 0.7725, 0.5356], ["O", 0.2605, 0.35, 0.8181], ["O", 0.193, 0.4574, 0.0441], ["Ge", 0.5649, 0.7836, 0.1974], ["Zr", 0.9003, 0.084, 0.1958], ["Zr", 0.9614, 0.4362, 0.8063], ["O", 0.7419, 0.7747, 0.6518], ["O", 0.4124, 0.5825, 0.4308], ["O", 0.9222, 0.2304, 0.5014], ["O", 0.4568, 0.8187, 0.8033], ["O", 0.204, 0.1074, 0.8294], ["O", 0.9405, 0.7696, 0.1507], ["O", 0.579, 0.9714, 0.5399], ["O", 0.8161, 0.4394, 0.25], ["O", 0.4556, 0.681, 0.1886], ["O", 0.1222, 0.2242, 0.0399], ["Zr", 0.5398, 0.2398, 0.9655], ["Ge", 0.09, 0.1551, 0.9088], ["Ge", 0.7219, 0.3236, 0.5937], ["Zr", 0.7718, 0.7155, 0.8019], ["O", 0.3372, 0.039, 0.6535], ["O", 0.7193, 0.4934, 0.9962], ["O", 0.8267, 0.5454, 0.7885], ["O", 0.0086, 0.0128, 0.6035], ["O", 0.4047, 0.3372, 0.0443], ["O", 0.6135, 0.5392, 0.2883], ["Ge", 0.6979, 0.0478, 0.6338], ["Ge", 0.1499, 0.7362, 0.5904], ["O", 0.8354, 0.3255, 0.6981], ["O", 0.7065, 0.7604, 0.1507], ["Ge", 0.0612, 0.4859, 0.5251], ["O", 0.1505, 0.1875, 0.6112], ["Zr", 0.3275, 0.4478, 0.9359], ["Zr", 0.174, 0.0643, 0.2765], ["O", 0.6385, 0.2811, 0.1305], ["O", 0.6451, 0.0772, 0.9651], ["O", 0.1508, 0.7658, 0.7383], ["O", 0.9301, 0.7733, 0.8691]]}, "structure_after_r2scan": {"lattice_angstrom": [[11.272, 0.149, -0.319], [0.149, 11.55, -0.002], [-0.319, -0.002, 11.705]], "sites_fractional": [["O", 0.9626, 0.3964, 0.9803], ["Ge", 0.4502, 0.5818, 0.2915], ["Zr", 0.4522, 0.9128, 0.6516], ["O", 0.1799, 0.6023, 0.523], ["Ge", 0.0983, 0.6964, 0.8744], ["Ge", 0.4601, 0.0388, 0.1706], ["O", 0.8155, 0.0833, 0.7366], ["O", 0.9347, 0.512, 0.432], ["O", 0.5772, 0.8425, 0.3396], ["O", 0.246, 0.2364, 0.2812], ["O", 0.6293, 0.4248, 0.6542], ["O", 0.264, 0.091, 0.4383], ["O", 0.7877, 0.2017, 0.291], ["Zr", 0.924, 0.3234, 0.3582], ["O", 0.5017, 0.3968, 0.8557], ["Zr", 0.9622, 0.1721, 0.6532], ["Ge", 0.501, 0.6178, 0.5525], ["Zr", 0.996, 0.874, 0.0353], ["Ge", 0.8181, 0.7987, 0.2377], ["Ge", 0.0755, 0.341, 0.0781], ["O", 0.3304, 0.9986, 0.2275], ["O", 0.3517, 0.4803, 0.246], ["O", 0.0078, 0.2377, 0.8208], ["O", 0.8529, 0.9364, 0.2994], ["O", 0.262, 0.8418, 0.5829], ["Ge", 0.462, 0.6624, 0.8063], ["Zr", 0.2479, 0.2618, 0.4712], ["O", 0.4298, 0.1638, 0.0907], ["O", 0.5057, 0.9085, 0.0934], ["Zr", 0.8066, 0.3776, 0.0895], ["O", 0.8392, 0.9787, 0.057], ["O", 0.3594, 0.2919, 0.594], ["O", 0.872, 0.1993, 0.0626], ["O", 0.6494, 0.6193, 0.5096], ["O", 0.1127, 0.5449, 0.8829], ["Zr", 0.9424, 0.905, 0.4698], ["O", 0.9915, 0.363, 0.1956], ["Zr", 0.7507, 0.5447, 0.3824], ["Zr", 0.6663, 0.441, 0.828], ["O", 0.0965, 0.9541, 0.4049], ["O", 0.7846, 0.9595, 0.5325], ["O", 0.017, 0.1631, 0.2991], ["O", 0.7506, 0.3812, 0.4548], ["Zr", 0.1844, 0.0086, 0.5617], ["Zr", 0.3646, 0.3212, 0.1906], ["O", 0.1434, 0.785, 0.9879], ["O", 0.614, 0.6246, 0.8201], ["O", 0.9917, 0.0268, 0.9182], ["O", 0.8059, 0.7345, 0.3783], ["Zr", 0.3157, 0.2081, 0.7414], ["O", 0.7084, 0.8325, 0.9078], ["O", 0.4207, 0.5958, 0.674], ["O", 0.4482, 0.1558, 0.8465], ["O", 0.0497, 0.4617, 0.6563], ["O", 0.5105, 0.2889, 0.3018], ["Zr", 0.5754, 0.9311, 0.914], ["O", 0.5968, 0.0691, 0.2438], ["Ge", 0.6339, 0.218, 0.2509], ["Zr", 0.8111, 0.111, 0.9232], ["O", 0.369, 0.6146, 0.9051], ["O", 0.0565, 0.9856, 0.1596], ["O", 0.664, 0.1876, 0.5759], ["Zr", 0.6645, 0.8178, 0.4939], ["O", 0.7129, 0.2759, 0.8942], ["O", 0.502, 0.7721, 0.5599], ["O", 0.5976, 0.9894, 0.7482], ["O", 0.1101, 0.3752, 0.4385], ["O", 0.0149, 0.7688, 0.5483], ["O", 0.241, 0.3419, 0.8258], ["O", 0.21, 0.4091, 0.0752], ["Ge", 0.549, 0.7962, 0.2013], ["Zr", 0.8937, 0.0799, 0.1948], ["Zr", 0.9799, 0.4289, 0.8035], ["O", 0.7471, 0.774, 0.6561], ["O", 0.4097, 0.5848, 0.4352], ["O", 0.9234, 0.2246, 0.5013], ["O", 0.4576, 0.8185, 0.8074], ["O", 0.2086, 0.091, 0.8263], ["O", 0.9332, 0.7638, 0.1519], ["O", 0.5734, 0.9723, 0.545], ["O", 0.8011, 0.4381, 0.254], ["O", 0.4292, 0.7043, 0.1996], ["O", 0.1256, 0.1966, 0.0452], ["Zr", 0.5377, 0.2495, 0.9612], ["Ge", 0.0967, 0.1362, 0.9081], ["Ge", 0.7239, 0.3269, 0.5907], ["Zr", 0.7801, 0.7096, 0.8037], ["O", 0.3416, 0.0447, 0.6526], ["O", 0.7276, 0.4894, 0.9925], ["O", 0.8387, 0.5361, 0.7946], ["O", 0.0111, 0.004, 0.6045], ["O", 0.4248, 0.3722, 0.04], ["O", 0.6014, 0.5585, 0.2845], ["Ge", 0.693, 0.0469, 0.6331], ["Ge", 0.1592, 0.7305, 0.6013], ["O", 0.8498, 0.3231, 0.6906], ["O", 0.6907, 0.7625, 0.1537], ["Ge", 0.067, 0.5, 0.5162], ["O", 0.1506, 0.1875, 0.608], ["Zr", 0.306, 0.4554, 0.932], ["Zr", 0.1741, 0.0652, 0.2784], ["O", 0.6506, 0.2815, 0.1153], ["O", 0.6433, 0.0788, 0.968], ["O", 0.1686, 0.7304, 0.7497], ["O", 0.9472, 0.752, 0.8735]]}, "run_times": ["r²SCAN and HSE06 on the channel's crystal in our DFT code (8 atoms): 8 s on 16 vCPUs (Intel Xeon).", "melt, quench and vibrations of the glass with PET-MAD, 6 runs (105 atoms): 1,960 to 2,184 s each on 4 vCPUs (AMD EPYC).", "r²SCAN relaxation of the glass in our DFT code, 6 runs (105 atoms): 187 to 581 s each on 16 vCPUs (AMD EPYC, Intel Xeon).", "levels of the glass in our DFT code, once with HSE06 and twice with dielectric-dependent PBE0, 6 runs (105 atoms): 316 to 490 s each on 16 vCPUs (AMD EPYC).", "melt and quench of the insulator on the channel with PET-MAD, 10 runs (279 atoms): 527 to 1,954 s each on 16 vCPUs (AMD EPYC, Intel Xeon).", "r²SCAN relaxation of the stack in our DFT code, 10 runs (375 atoms): 231 to 490 s each on 16 vCPUs (Intel Xeon)."]}